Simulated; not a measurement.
{"material": "amorphous SiO₂/largely crystalline HfO₂ with an oxide layer of 50% Mg and 50% W, at 3.6×10¹⁴ cations/cm²", "family": "thinner and thicker dipole layers between amorphous silica and largely crystalline hafnia", "design": {"dopant": "Mg", "codopant": "W", "share": 50, "cations": 4}, "added_cations_1e14_per_cm2": {"Mg": 1.81, "W": 1.81}, "method": "Learned potentials made this structure. NEP89 quenched the two films, and PET-MAD relaxed them, and then, with every mass set to 25 u, melted the middle of the stack at 5000 K, held it at 3200 K for 4.5 ps, cooled it to 1400 K in 9 ps and then to 100 K, and relaxed it. r²SCAN at 500 eV (PAW, Γ point, dipole correction) then relaxed it for up to 12 steps, towards 0.12 eV/Å. Atoms tagged 0 stayed where the potentials put them, and those tagged 2 moved as one body. The undoped stacks' and crystalline oxides' values were calculated beforehand in the DFT code, with the same PAW files. A threshold shift is the vacuum step of a blank, which is the same stack with a layer of HfO₂, less this stack's. The blank's layer has as many cations as this one. What HSE06 adds to the blank is taken from a blank with eight. No cell was tested for whether bonds still join the silica to the hafnia.", "check_against_measurements": "At this dose the method failed its check. With La, Al and Y, mean shifts from the blank were 0.165 V off, where predicting no shift gives 0.166, though the three came out in the measured order. From the stack with no layer, which wasn't the check's zero, they were 0.05 V off. The measured values were interpolated or scaled from other doses, and the other elements and quantities are unchecked at this one. Measured with Mg alone, in other stacks: −0.2 V (Ritzenthaler et al., ICICDT 2015) and −0.5 V (Sato et al., VLSI Symposium 2008), both at unknown doses. No measured shift was compared for W.", "limits": "There is no silicon channel, gate metal or fixed charge, and the layer was put at the interface by hand. The potentials have no explicit long-range electrostatics. PET-MAD's energies favour large dipoles more than r²SCAN's do, so it probably exaggerates differences between layers. The slab's free faces can set its gap. The melt's height is fixed by an assumed volume for each oxide, which the added thickness mostly repeats.", "note": "This is one small glass. Its step scatters from glass to glass by 0.6 to 1.2 V, depending on the layer, so only the mean of many is a prediction. A state's shares are as the DFT code divides it among the atoms, and another division would give other shares.", "zero_of_the_shifts": "The blank only adds HfO₂ to HfO₂, which should shift nothing, yet its vacuum step lies 0.21 ± 0.05 V from that of the stack with no layer, for an unknown cause. So the zero of these shifts is unsure by about that much, and those from the blank were mostly more negative than the measured ones.", "threshold_shift_of_all_cells_V": {"mean": -0.209, "standard_error": 0.069, "cells": 128, "mean_from_the_stack_with_no_layer": 0.004}, "r2SCAN": {"vacuum_step_hafnia_less_silica_eV": -0.641, "slab_gap_eV": 2.726, "highest_filled_state_shares": {"O": 0.95, "Si": 0.0, "Hf": 0.05, "Mg": 0.0, "W": 0.0}, "lowest_empty_state_shares": {"O": 0.39, "Si": 0.0, "Hf": 0.09, "Mg": 0.0, "W": 0.52}, "threshold_shift_V": -0.051, "largest_force_left_eV_per_angstrom": 0.431, "dopants": {"Mg": {"effective_coordination_number": 4.19, "oxygen_bond_angstrom": 2.042, "share_of_its_oxygens_on_Si": 0.4, "share_of_its_oxygens_on_Hf": 0.7}, "W": {"effective_coordination_number": 4.41, "oxygen_bond_angstrom": 1.834, "share_of_its_oxygens_on_Si": 0.1, "share_of_its_oxygens_on_Hf": 0.7}}, "Si_O_Si_bridges": 46, "oxygens_on_one_Si": 5, "O_O_bonds": 0}, "structure_from_the_learned_potentials": {"cell_angstrom": [10.5, 10.5, 28.0], "elements": "O Si O O Si O O O O O O O Si Si O O Si Si O O Si O O O O O O Si Si O Si Si O Si Si Si O Si O O O Si Si O O O O O Si Si O O Si Si O O O O O O Si O O O O Si O O O O Si O O O O Hf O O Hf O O O O O O O Hf O O O O O O Hf O O O O Hf O O O Hf Hf O O Hf Hf O O O O O O O O Hf O Hf O Hf Hf O Hf O Hf O Hf O Hf Hf O Hf O O Hf O Hf Hf O O Hf O Hf O O O O Mg O O Mg O W O W", "tags": "111010100010011100000100100111111011000101011111000100100001010010110010122222112211112221212122112212111122211111121222122221212111212122211211111111111111", "positions_angstrom": [[2.332, 5.324, 10.44], [0.691, 8.001, 10.915], [10.222, 1.732, 10.976], [10.174, 3.996, 5.32], [6.046, 1.638, 11.823], [6.128, 1.006, 5.798], [5.642, 1.571, 10.26], [4.032, 7.667, 8.422], [0.287, 7.834, 7.636], [8.171, 8.088, 7.986], [5.672, 0.151, 12.394], [9.475, 1.37, 5.712], [5.433, 10.312, 6.693], [3.016, 4.097, 9.596], [9.951, 8.437, 9.945], [8.936, 10.224, 11.988], [9.619, 8.668, 8.386], [2.504, 10.096, 6.954], [2.319, 4.42, 5.699], [2.261, 8.677, 6.152], [0.765, 8.012, 6.092], [7.098, 6.788, 10.18], [1.303, 0.606, 6.581], [10.314, 9.224, 5.481], [7.844, 6.355, 12.993], [5.412, 8.695, 6.375], [7.575, 3.194, 5.622], [1.696, 5.301, 12.0], [4.942, 9.228, 11.936], [4.384, 3.846, 10.419], [6.768, 6.662, 11.801], [8.75, 1.076, 11.13], [10.099, 4.104, 9.908], [4.936, 7.294, 7.118], [4.656, 4.225, 11.972], [0.559, 3.074, 10.683], [6.409, 2.52, 7.925], [6.594, 1.3, 8.986], [6.242, 6.45, 7.565], [1.925, 2.866, 9.795], [8.523, 5.543, 8.544], [10.094, 9.624, 13.0], [10.264, 0.127, 6.365], [8.056, 0.968, 9.647], [0.88, 3.843, 12.074], [1.481, 5.825, 13.577], [5.631, 5.502, 12.012], [6.127, 8.14, 12.097], [9.132, 2.937, 6.029], [0.816, 5.0, 5.953], [6.099, 10.469, 8.176], [2.102, 7.9, 10.176], [6.217, 2.586, 6.299], [9.75, 4.507, 8.418], [0.442, 6.525, 11.574], [9.269, 3.171, 7.633], [0.504, 5.069, 7.551], [4.152, 6.164, 6.241], [0.719, 6.55, 5.388], [4.288, 9.304, 10.485], [3.755, 4.588, 6.472], [3.247, 4.541, 12.731], [2.544, 9.824, 8.546], [3.454, 4.271, 8.035], [0.822, 9.171, 12.022], [7.463, 6.754, 8.557], [5.322, 2.855, 12.622], [7.64, 1.938, 11.983], [3.888, 0.28, 6.552], [4.923, 3.544, 5.973], [3.256, 8.672, 9.411], [9.679, 10.195, 7.828], [0.689, 2.96, 15.257], [2.689, 2.494, 20.66], [10.463, 2.486, 20.854], [4.093, 7.735, 21.15], [2.721, 0.737, 22.611], [7.973, 0.738, 22.611], [7.6, 5.986, 15.206], [8.794, 9.306, 17.181], [10.457, 5.982, 20.859], [7.967, 4.237, 22.625], [8.841, 6.06, 17.05], [2.987, 1.828, 16.853], [6.298, 6.09, 17.097], [3.877, 6.203, 16.912], [9.34, 4.233, 21.15], [2.717, 4.234, 22.62], [0.282, 0.731, 22.669], [9.437, 5.214, 14.908], [2.68, 5.98, 20.662], [3.829, 4.274, 18.756], [7.93, 5.98, 20.664], [7.675, 5.898, 18.638], [7.94, 2.496, 20.664], [10.464, 9.481, 20.851], [8.513, 0.658, 19.0], [1.379, 7.734, 18.121], [1.431, 2.485, 22.242], [7.97, 7.733, 22.615], [6.755, 7.778, 18.85], [5.528, 7.74, 22.68], [5.089, 7.752, 17.477], [0.316, 9.33, 18.275], [9.253, 2.669, 16.961], [1.041, 0.602, 18.873], [4.093, 4.237, 21.149], [6.682, 2.488, 22.247], [5.21, 9.485, 20.858], [4.004, 8.971, 13.222], [0.14, 0.484, 13.851], [8.409, 1.361, 14.957], [6.585, 4.22, 18.704], [9.087, 4.28, 18.949], [3.966, 0.962, 19.038], [0.278, 7.734, 22.674], [2.204, 4.37, 14.813], [5.533, 0.737, 22.672], [9.345, 7.731, 21.147], [5.526, 4.237, 22.678], [7.846, 2.636, 18.493], [4.099, 0.738, 21.146], [2.718, 7.733, 22.617], [6.677, 5.986, 22.25], [5.214, 2.489, 20.857], [2.196, 2.201, 18.635], [5.206, 5.988, 20.863], [4.633, 0.804, 17.149], [2.687, 9.484, 20.661], [2.467, 5.962, 18.337], [5.093, 4.404, 17.092], [6.678, 4.281, 15.392], [1.43, 9.481, 22.242], [0.204, 0.188, 16.502], [7.939, 9.484, 20.662], [10.187, 4.528, 16.876], [0.276, 4.232, 22.676], [9.35, 0.733, 21.144], [6.68, 9.485, 22.244], [4.19, 9.294, 16.391], [6.19, 9.959, 17.924], [1.426, 5.981, 22.246], [3.951, 7.512, 19.038], [5.272, 9.352, 14.707], [3.951, 3.943, 15.508], [6.381, 7.859, 15.33], [9.279, 8.06, 19.112], [1.201, 4.039, 18.355], [6.686, 2.328, 15.198], [9.66, 8.407, 13.897], [5.549, 0.728, 15.204], [10.013, 6.515, 13.466], [6.132, 2.279, 17.244], [7.772, 9.404, 18.607], [1.474, 5.398, 16.338], [10.126, 1.403, 15.37]]}, "structure_after_r2SCAN": {"cell_angstrom": [10.5, 10.5, 28.0], "elements": "O Si O O Si O O O O O O O Si Si O O Si Si O O Si O O O O O O Si Si O Si Si O Si Si Si O Si O O O Si Si O O O O O Si Si O O Si Si O O O O O O Si O O O O Si O O O O Si O O O O Hf O O Hf O O O O O O O Hf O O O O O O Hf O O O O Hf O O O Hf Hf O O Hf Hf O O O O O O O O Hf O Hf O Hf Hf O Hf O Hf O Hf O Hf Hf O Hf O O Hf O Hf Hf O O Hf O Hf O O O O Mg O O Mg O W O W", "tags": "111010100010011100000100100111111011000101011111000100100001010010110010122222112211112221212122112212111122211111121222122221212111212122211211111111111111", "positions_angstrom": [[2.398, 5.351, 10.4], [0.684, 8.002, 10.951], [10.314, 1.646, 10.888], [10.174, 3.996, 5.32], [6.208, 1.819, 11.799], [6.128, 1.006, 5.798], [5.71, 1.666, 10.276], [4.032, 7.667, 8.422], [0.287, 7.834, 7.636], [8.171, 8.088, 7.986], [5.723, 0.363, 12.39], [9.475, 1.37, 5.712], [5.433, 10.312, 6.693], [3.063, 4.1, 9.587], [10.01, 8.496, 9.941], [8.835, 10.173, 11.858], [9.619, 8.668, 8.386], [2.504, 10.096, 6.954], [2.319, 4.42, 5.699], [2.261, 8.677, 6.152], [0.765, 8.012, 6.092], [7.046, 6.89, 10.125], [1.303, 0.606, 6.581], [10.314, 9.224, 5.481], [7.79, 6.708, 12.845], [5.412, 8.695, 6.375], [7.575, 3.194, 5.622], [1.735, 5.266, 11.935], [4.877, 9.456, 11.876], [4.457, 3.882, 10.372], [6.664, 6.867, 11.721], [8.811, 1.062, 11.025], [10.1, 4.048, 9.883], [4.936, 7.294, 7.118], [4.713, 4.34, 11.906], [0.599, 3.041, 10.64], [6.409, 2.52, 7.925], [6.594, 1.3, 8.986], [6.242, 6.45, 7.565], [1.983, 2.867, 9.776], [8.523, 5.543, 8.544], [9.826, 9.692, 13.071], [10.264, 0.127, 6.365], [8.079, 0.966, 9.572], [0.89, 3.848, 11.998], [1.712, 5.925, 13.443], [5.525, 5.714, 11.939], [5.957, 8.298, 11.992], [9.132, 2.937, 6.029], [0.816, 5.0, 5.953], [6.099, 10.469, 8.176], [2.169, 8.053, 10.348], [6.217, 2.586, 6.299], [9.75, 4.507, 8.418], [0.455, 6.484, 11.485], [9.269, 3.171, 7.633], [0.504, 5.069, 7.551], [4.152, 6.164, 6.241], [0.719, 6.55, 5.388], [4.329, 9.508, 10.376], [3.755, 4.588, 6.472], [3.279, 4.386, 12.654], [2.544, 9.824, 8.546], [3.454, 4.271, 8.035], [0.577, 8.953, 12.278], [7.463, 6.754, 8.557], [5.622, 3.122, 12.573], [7.807, 2.029, 11.886], [3.888, 0.28, 6.552], [4.923, 3.544, 5.973], [3.291, 8.715, 9.424], [9.679, 10.195, 7.828], [0.782, 3.208, 14.649], [2.701, 3.569, 20.343], [10.476, 3.561, 20.538], [4.105, 8.811, 20.833], [2.734, 1.812, 22.294], [7.985, 1.813, 22.294], [7.905, 6.954, 14.954], [8.579, 10.326, 16.795], [10.469, 7.058, 20.542], [7.979, 5.312, 22.309], [9.102, 7.148, 16.784], [2.824, 3.062, 16.494], [6.506, 7.255, 16.734], [4.01, 7.193, 16.598], [9.352, 5.308, 20.833], [2.729, 5.31, 22.304], [0.295, 1.806, 22.353], [9.576, 5.824, 14.818], [2.693, 7.055, 20.346], [3.969, 5.362, 18.507], [7.943, 7.055, 20.348], [7.83, 7.072, 18.292], [7.952, 3.571, 20.348], [10.476, 10.556, 20.534], [8.57, 1.714, 18.684], [1.407, 8.68, 17.852], [1.443, 3.56, 21.926], [7.982, 8.809, 22.299], [6.742, 8.88, 18.556], [5.541, 8.815, 22.363], [5.124, 8.823, 17.146], [0.39, 10.299, 18.1], [9.51, 3.583, 16.776], [1.016, 1.659, 18.677], [4.105, 5.312, 20.833], [6.694, 3.564, 21.93], [5.222, 10.56, 20.541], [3.802, 9.481, 13.066], [-0.243, 0.619, 13.798], [8.354, 2.362, 14.81], [6.743, 5.358, 18.353], [9.156, 5.341, 18.653], [3.866, 2.089, 18.7], [0.291, 8.809, 22.358], [2.531, 4.532, 14.823], [5.545, 1.812, 22.356], [9.357, 8.807, 20.83], [5.538, 5.312, 22.362], [7.937, 3.683, 18.158], [4.111, 1.814, 20.829], [2.73, 8.808, 22.3], [6.689, 7.061, 21.933], [5.226, 3.564, 20.54], [2.104, 3.257, 18.404], [5.219, 7.063, 20.547], [4.584, 1.961, 16.855], [2.7, 10.559, 20.345], [2.613, 6.945, 18.098], [5.33, 5.521, 16.828], [6.939, 5.268, 15.316], [1.442, 10.556, 21.925], [0.257, 0.957, 16.375], [7.952, 10.559, 20.346], [10.301, 5.465, 16.752], [0.288, 5.307, 22.359], [9.362, 1.808, 20.828], [6.692, 10.56, 21.927], [4.02, 10.446, 16.301], [6.122, 11.15, 17.693], [1.438, 7.056, 21.93], [3.987, 8.535, 18.73], [4.914, 10.395, 14.508], [4.438, 4.65, 15.238], [6.137, 9.107, 15.171], [9.267, 9.13, 18.782], [1.268, 5.176, 18.331], [6.544, 3.393, 14.859], [9.336, 8.542, 14.067], [5.352, 1.79, 14.906], [10.446, 6.846, 13.455], [6.196, 3.288, 17.032], [7.701, 10.525, 18.282], [1.709, 5.835, 16.047], [10.061, 1.986, 15.081]]}, "run_times": ["melt and quench of 2 cells with the learned potential PET-MAD, 64 runs (156 atoms): 2,168 to 6,032 s each on 4 vCPUs (AMD EPYC, Intel Xeon).", "r²SCAN relaxation, 128 runs (156 atoms): 76 to 901 s each on 16 vCPUs (AMD EPYC, Intel Xeon).", "HSE06 single point, 4 runs (156 atoms): 387 to 695 s each on 16 vCPUs (AMD EPYC)."]}